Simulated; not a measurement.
{"formula": "RbNa2CeCl6", "space_group": "R3", "property": "magnetic ordering temperature, exchange couplings and magnons", "method": {"name": "r²SCAN+U (U = 1 eV on Ce) fit to collinear orders' energies, with a classical Monte Carlo", "program": "The DFT code and UppASD 6.0.2", "known_error": "Our tests had too few crystals with such spins to give its error."}, "notes": ["These values belong to the calculated collinear order, which may well not be the real one, and another order would have others.", "The couplings are from the energies of collinear orders, with the relaxed crystal held. 10 runs were made, in cells of up to 40 atoms. The k-meshes have 12 to 25 points.", "The remaining notes are on the crystal's structure and ground state.", "In our tests on UO₂, CeO₂ and CeF₃, the gap in r²SCAN+U was about 1 to 3 eV too narrow (against the measured gaps in Chen and Kaltsoyannis, J. Phys. Chem. C 126, 11426, 2022; Lukens et al., Chemical Science, 2023; and Itoh et al., Journal of Luminescence, 2009).", "r²SCAN+U can choose the wrong magnetic order, or give one to a crystal that really has none."], "caution": "Some of these results are doubtful; see the notes after them.", "structure": {"cell": {"a": 7.28, "c": 19.563}, "sites": [["Rb", "3a", 0, 0, 0], ["Na", "3a", 0, 0, 0.2087], ["Na", "3a", 0, 0, 0.7211], ["Ce", "3a", 0, 0, 0.5229], ["Cl", "9b", -0.0033, 0.3222, 0.1244], ["Cl", "9b", 0.0949, 0.7415, 0.2847]], "relaxed_in": "r²SCAN+U (U = 1 eV on Ce)", "starting_structure": "a calculated one from the Alexandria database"}, "values": {"curie_temperature_K": null}, "ground_state": {"method": "r²SCAN+U", "program": "dft", "energy_above_hull_meV_per_atom": 40, "magnetic_order": "ferromagnetic", "kind_of_order_is_decided_in_this_method": false}, "notes_on_the_results": {"notes": ["The fit is too poor for any of the figures below to be given as a value. Such a misfit comes from couplings of more than two spins, from orbitals that are filled differently in different orders, or from longer couplings than could be fitted.", "They are fitted to E = −Σ J e·e over pairs of unit vectors, so a positive J favours parallel spins. There are 2 couplings, out to 7.8 Å, which take in those of longer bonds. The fit misses the energies by 0.00 meV per spin, where those energies span 0.01 meV per spin. The spins are Ce 1.0 μB, by the orders' net moments. Spin–orbit coupling is left out, and the functional describes the f moments of Ce badly, so what follows may be far from the truth.", "No coupling reaches 0.01 meV, so its spins are as good as free, and there are no values.", "The remaining notes are on the crystal's structure and ground state.", "The magnetic order is undecided, since the lowest states are too close to rank with confidence. The spins lie 7.3 Å or more apart and hardly couple, so they would be paramagnetic at all but the lowest temperatures."]}, "run_times": {"this_property": ["r²SCAN+U single point, 8 runs (spin-polarised): from 28 s (20 atoms, 18 k-points) to 4.3 min (40 atoms, 12 k-points) on 16 vCPUs, summing to 14 min.", "r²SCAN+U single point, 2 runs (20 atoms, 25 k-points, spin-polarised): 82 s to 2.1 min each on 4 vCPUs (Intel Xeon).", "Together these used 4.0 vCPU-hours."]}}